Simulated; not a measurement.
{"formula": "Ba8Sn4S15", "space_group": "Pca2_1", "property": "a calculation that gave no result", "of": "relaxed structure and ground state", "method": {"name": "optB86b-vdW", "program": "VASP 6.6.1", "in_general": "The crystal is relaxed with density functional theory in VASP, a plane-wave PAW code, using optB86b-vdW, a nonlocal van der Waals functional, with spin. DFT starts from a learned potential's guess (PET-MAD or PET-OMat) where that lies near the starting structure, and from the starting structure too where the guess goes far. A few collinear magnetic orders are tried wherever a moment survives, and the relaxation keeps the starting symmetry unless such an order lowers it. All this is at 0 K, for perfectly ordered crystals, without zero-point energy, spin–orbit coupling or a Hubbard U. VASP gives the energies, forces and stresses, and our own optimiser moves the atoms and the cell, with the stress corrected for the finite cutoff."}, "notes": ["Its times may leave out other runs that it had begun."], "structure": {"relaxed_in": null, "starting_structure": "a measured one from the Crystallography Open Database", "before_relaxation": {"space_group": "Pca2_1", "cell": {"a": 28.715, "b": 8.508, "c": 25.367}, "sites": [["Ba", "4a", 0.0126, 0.155, 0], ["Ba", "4a", 0.0182, 0.5545, 0.1428], ["Ba", "4a", 0.0201, 0.0617, 0.3128], ["Ba", "4a", 0.0239, 0.3533, 0.4631], ["Ba", "4a", 0.1069, 0.7438, 0.3759], ["Ba", "4a", 0.1172, 0.7947, 0.7213], ["Ba", "4a", 0.1237, 0.4208, 0.9069], ["Ba", "4a", 0.1281, 0.292, 0.7212], ["Ba", "4a", 0.1313, 0.9082, 0.1941], ["Ba", "4a", 0.1314, 0.9448, 0.5412], ["Ba", "4a", 0.1374, 0.394, 0.2546], ["Ba", "4a", 0.1377, 0.7536, 0.0368], ["Ba", "4a", 0.2237, 0.5648, 0.4554], ["Ba", "4a", 0.225, 0.084, 0.9904], ["Ba", "4a", 0.242, 0.4481, 0.1246], ["Ba", "4a", 0.248, 0.9487, 0.3218], ["Sn", "4a", 0.0038, 0.0591, 0.1528], ["Sn", "4a", 0.0069, 0.5638, 0.306], ["Sn", "4a", 0.1179, 0.3267, 0.0725], ["Sn", "4a", 0.122, 0.9118, 0.8902], ["Sn", "4a", 0.1266, 0.4293, 0.5622], ["Sn", "4a", 0.1437, 0.1656, 0.403], ["Sn", "4a", 0.2374, 0.4333, 0.8101], ["Sn", "4a", 0.2435, 0.9207, 0.6379], ["S", "4a", 0.019, 0.2703, 0.8754], ["S", "4a", 0.0418, 0.0651, 0.7185], ["S", "4a", 0.0433, 0.7652, 0.6038], ["S", "4a", 0.0449, 0.5318, 0.7425], ["S", "4a", 0.049, 0.8962, 0.0959], ["S", "4a", 0.0572, 0.7427, 0.8804], ["S", "4a", 0.0585, 0.493, 0.0175], ["S", "4a", 0.0601, 0.207, 0.201], ["S", "4a", 0.0618, 0.3917, 0.348], ["S", "4a", 0.0639, 0.257, 0.5784], ["S", "4a", 0.0655, 0.0273, 0.4373], ["S", "4a", 0.0646, 0.71, 0.2578], ["S", "4a", 0.1063, 0.6027, 0.4906], ["S", "4a", 0.114, 0.0793, 0.9661], ["S", "4a", 0.1334, 0.5503, 0.1401], ["S", "4a", 0.1372, 0.0476, 0.3097], ["S", "4a", 0.143, 0.0451, 0.8121], ["S", "4a", 0.154, 0.5554, 0.6393], ["S", "4a", 0.1642, 0.5537, 0.7987], ["S", "4a", 0.1698, 0.037, 0.6505], ["S", "4a", 0.1839, 0.4257, 0.015], ["S", "4a", 0.1883, 0.7699, 0.9224], ["S", "4a", 0.1893, 0.9266, 0.4327], ["S", "4a", 0.1919, 0.2851, 0.5299], ["S", "4a", 0.1932, 0.0919, 0.1142], ["S", "4a", 0.199, 0.6047, 0.3312], ["S", "4a", 0.2326, 0.2789, 0.8884], ["S", "4a", 0.235, 0.7611, 0.2101], ["S", "4a", 0.2425, 0.7746, 0.5566], ["S", "4a", 0.2443, 0.267, 0.2382]]}}, "notes_on_the_results": {"notes": ["It was stopped before it finished."]}, "run_times": {"this_calculation": ["The learned potential PET-MAD, first guess at the structure, which DFT may not use (216 atoms): 28 s on 4 vCPUs (Intel Xeon).", "VASP, optB86b-vdW single point, unfinished (216 atoms, 3 k-points, spin-polarised, light settings): 10 h on 32 vCPUs (AMD EPYC).", "Together these used 320 vCPU-hours."]}}